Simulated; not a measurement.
{"step": "Ir(C2H4)2(Cp)* → Ir(cyclo[CCHCHCHCH])(C2H4)2* + H*", "abbreviations": {"Cp": "cyclopentadienyl, C5H5"}, "face": "Ir(111)", "about": "Part of a network of reactions for the thermal atomic layer deposition of Ir on itself. The slab was cut from the crystal at rev-vdW-DF2's lattice (a = 3.859 Å), and is 11.1 Å thick, with its lowest 67% of atoms held. In rev-vdW-DF2's tests of this slab with Cl, CO and an adatom, a finer k-mesh than the energies' moved an energy of adsorption by up to 0.02 eV (1.0%), a wider cell (where the site was the same) by 0.05 eV (2.3%), and more held layers by 0.06 eV (2.9%), where the percentages are of those energies' mean size.", "method": "Plane-wave PAW DFT in our DFT code. rev-vdW-DF2 made the structures and vibrations, from starts that learned potentials proposed, and r²SCAN+rVV10, optB88-vdW and RPBE are single points on those structures. optB88-vdW is close kin to rev-vdW-DF2, so their agreement shows little, and RPBE has no dispersion, so it binds large fragments too weakly. A star marks what is adsorbed. Each fragment is alone in its cell on a clean face, where a film that grows is crowded and rough. Energies are electronic, with no zero-point energy unless they say so. The slab is Ir150, with its lowest 100 atoms held, in a cell of 1.61 nm² by 32.5 Å, with a dipole correction. Its k-mesh is 2×2 shifted for structures and 3×3 shifted for energies, which are extrapolated from a Gaussian smearing of 0.2 eV. Each energy had a search for lower electronic states. rev-vdW-DF2's also tested for a magnet, and the other methods have spin only where it found one. Wavenumbers are with the slab held still, so by the reduced mass the stretch of a bond to one of its atoms is too low, by up to about half where that atom is much the lighter. Reactants and products are each at their lowest found, and apart, from runs that aren't among those timed here. For a metal complex that any cycle doses, a whole silane, H2, O2, O3 and N2O, that is only among the forms in which it lands from the gas. Free molecules and solids were relaxed in rev-vdW-DF2 too, in cells and meshes of their own, and each method has one cutoff for them and the slab. Atoms count as bonded within 1.22 times the sum of their covalent radii plus 0.1 Å, and hollows of different stacking aren't told apart.", "search": "The learned potential PET-MAD began 18 scans and 40 guesses with the bonds half made, and refined the lowest, which it also tried at 24 other places. Another learned potential climbed from 32 copies of the lowest tops. DFT tried 3 of the lowest paths, and a lower one may exist. Moves between sites and conformers are taken to be faster than the step. One calculator jumped between all these structures, which is the likely cause of any warning on its trajectory's energy.", "known_errors": ["Against 15 barriers of small molecules on Ru, Rh, Ir and NiAl, derived from measurements (three are those of functionals that match molecular beams, one of them RPBE), the mean absolute error was 0.41 eV (46% of the mean size) in rev-vdW-DF2, 0.50 (55%) in r²SCAN+rVV10, 0.35 (39%) in optB88-vdW and 0.16 (18%) in RPBE. On average rev-vdW-DF2 put the 7 from the gas 0.56 eV (77%) too low, the 5 splittings on the surface 0.29 eV (31%) too low and the 3 recombinations 0.28 eV (22%) too high. In rev-vdW-DF2, 29 differences between them of over 0.2 eV (0.87 on average) were 58% off, and 86% had the right sign. So rev-vdW-DF2 missed our pass mark (0.2 eV and 25%, with differences under 50% off and 85% right in sign). RPBE met it. Trends between faces are barely tested. No measured case had a halogen, a precursor or a large ligand, or was on Mo or a silicide.", "In all 26 whole reactions that were checked against tabulated enthalpies (of metal halides, carbonyls and RuO₄), all four methods put the way from the gaseous precursor to the film too far uphill, by a mean 1.6 to 1.9 eV a molecule (47% to 57% of the mean size). Their spread doesn't show this error, and how it's shared among the steps is unknown.", "A random 162 steps were searched again on PET-MAD alone, about three times as hard and from another seed. In rev-vdW-DF2 its top was over 0.1 eV lower (about 14% of a typical barrier) in 24, and that much higher in 11. Only 10 of the lower ones were converged saddles that lead to the products, and those were at most 0.5 eV lower.", "As a test of the program alone, VASP made r²SCAN+rVV10 single points on the same structures for 1099 steps of smaller fragments without spin. Its barriers differed from our DFT code's by a mean 0.004 eV (0.6% of their mean size), and by at most 0.03."], "outcome": "On the lowest proposed path DFT found no saddle, and its start relaxed straight to the products. The top is no stationary point: DFT relaxed it with its reacting coordinates held where PET-MAD's path was highest, and with springs on any other bond within the adsorbate that was about to part. Its distances from the slab were held too, as a first relaxation slid away from that point or was otherwise unsound.", "top_above_the_reactants_eV": {"rev-vdW-DF2": 0.16, "r²SCAN+rVV10": 0.17, "optB88-vdW": 0.18, "RPBE": 0.3, "range": "0.14 eV, 69% of their mean size (0.02 eV without RPBE)"}, "top_above_the_free_molecule_eV": {"rev-vdW-DF2": -0.91, "r²SCAN+rVV10": -1.22, "optB88-vdW": -0.94, "RPBE": 0.63, "range": "1.85 eV, 200% of their mean size (0.31 eV without RPBE)", "signs": "differ, but only by RPBE's"}, "reaction_energy_eV": {"rev-vdW-DF2": -2.71, "r²SCAN+rVV10": -3.01, "optB88-vdW": -2.52, "RPBE": -1.62, "range": "1.39 eV, 56% of their mean size (0.49 eV without RPBE)", "signs": "agree"}, "rates": {"about": "By transition-state theory, at kT/h over the highest in free energy of the top and the two sides, with no tunnelling, diffusion or count of equivalent paths. Where two fragments meet, a constant is per site, and is to be multiplied by both coverages. The adsorbate's atoms vibrate harmonically on a rigid slab, with imaginary modes and those under 50 cm⁻¹ raised to that, which understates the entropy of what is loosely bound.", "°C": [200, 300, 400], "forward": {"rev-vdW-DF2_zero_point_change_to_the_top_eV": -0.09, "rev-vdW-DF2_prefactor_over_the_top_at_300_°C_per_s": "6.0e+12", "log10_rate_constant_per_s": {"rev-vdW-DF2": [11.9, 12.1, 12.3], "r²SCAN+rVV10": [11.8, 12.1, 12.2], "optB88-vdW": [11.7, 12.0, 12.1], "RPBE": [10.5, 11.0, 11.3], "range": [1.4, 1.1, 1.0], "range_without_RPBE": [0.2, 0.1, 0.2]}}, "backward": {"rev-vdW-DF2_zero_point_change_to_the_top_eV": 0.01, "rev-vdW-DF2_prefactor_over_the_top_at_300_°C_per_s": "3.3e+13", "log10_rate_constant_per_s": {"rev-vdW-DF2": [-17.2, -11.8, -8.1], "r²SCAN+rVV10": [-20.5, -14.6, -10.4], "optB88-vdW": [-15.4, -10.4, -6.8], "RPBE": [-7.0, -3.4, -0.9], "range": [13.5, 11.2, 9.5], "range_without_RPBE": [5.1, 4.2, 3.6]}}, "from_the_gas": {"about": "Of an ideal gas that is trapped at every collision, and then either leaves or takes this step, on 15 sites a nm².", "collisions_per_site_and_s_at_10_Pa": [4600.0, 4100.0, 3800.0], "log10_chance_per_collision": {"rev-vdW-DF2": [0.0, 0.0, 0.0], "r²SCAN+rVV10": [0.0, 0.0, 0.0], "optB88-vdW": [0.0, 0.0, 0.0], "RPBE": [-11.9, -10.7, -9.9], "range": [11.9, 10.7, 9.9], "range_without_RPBE": [0.0, 0.0, 0.0]}}}, "in_rev-vdW-DF2": {"apart": {"Ir(C2H4)2(Cp)*": "C to 1 Ir", "Ir(cyclo[CCHCHCHCH])(C2H4)2*": "Ir to 3 Ir; C to 1 Ir (×5)", "H*": "H to 1 Ir"}, "along_the_path": {"top": {"eV_against_the_top_on_the_structures_mesh": 0.0, "parting_C18–H19_Å": 1.35, "bonded": "C to 1 Ir"}, "after": {"eV_against_the_top_on_the_structures_mesh": -0.87, "parting_C18–H19_Å": 2.67, "bonded": "C to 1 Ir; H to 1 Ir"}}, "at_the_top": {"bonds_to_the_slab_Å": {"C18–Ir(s)": [2.08]}, "own_bonds_Å": {"Ir1–C2": 2.14, "Ir1–C5": 2.14, "C2–C5": 1.42, "Ir1–C8": 2.12, "Ir1–C11": 2.14, "C8–C11": 1.42, "Ir1–C14": 2.34, "Ir1–C16": 2.23, "C14–C16": 1.42, "Ir1–C18": 2.24, "C16–C18": 1.47, "Ir1–H19": 1.83, "C18–H19": 1.35, "Ir1–C20": 2.2, "C18–C20": 1.47, "Ir1–C22": 2.31, "C14–C22": 1.42, "C20–C22": 1.43}, "bader_charge_e": 0.33, "bader_charges_e": {"Ir1": 0.58, "C2": -0.1, "C5": -0.1, "C8": -0.1, "C11": -0.1, "C14": -0.07, "C16": -0.1, "C18": -0.17, "C20": -0.11, "C22": -0.07}, "work_function_eV": {"clean": 5.75, "with_it": 4.39}, "d_band_centre_of_the_bonded_atoms_when_clean_eV": -2.13, "largest_move_of_a_slab_atom_Å": 0.13, "wavenumbers_cm-1": "189i 8 26 38 71 77 148 158 176 190 212 222 237 298 340 407 438 453 523 541 557 616 771 778 792 797 807 811 824 832 881 891 902 911 913 967 987 988 994 1009 1024 1050 1100 1143 1178 1179 1184 1192 1261 1312 1390 1392 1421 1424 1463 1469 1479 2987 3009 3012 3025 3067 3078 3093 3099 3100 3104 3139 3153", "structure_Å": "Ir1 0.00 0.00 3.91; C2 0.68 -1.68 5.04; H3 1.66 -1.51 5.50; H4 -0.07 -2.06 5.73; C5 0.62 -2.03 3.66; H6 -0.20 -2.65 3.28; H7 1.54 -2.12 3.07; C8 2.04 0.57 3.70; H9 2.72 -0.29 3.74; H10 2.19 1.21 2.82; C11 1.53 1.12 4.90; H12 1.82 0.71 5.87; H13 1.26 2.18 4.93; C14 -2.29 0.21 4.33; H15 -2.83 -0.26 5.15; C16 -2.03 -0.37 3.07; H17 -2.34 -1.37 2.74; C18 -1.33 0.59 2.20; H19 -0.10 0.04 2.08; C20 -1.08 1.74 3.08; H21 -0.56 2.64 2.78; C22 -1.70 1.50 4.35; H23 -1.71 2.20 5.18; Ir(s) -1.20 0.56 0.13"}}, "notes": ["Ir(C2H4)2(Cp)* is taken as it lands from the gas, with no full bond from its Ir to the slab. A form with one may be much lower, and may be the one in which it lands on another face.", "Whatever has over nine atoms other than H is in a wider cell than the rest. Each energy is taken against its own cell's clean slab.", "Another path has a saddle in rev-vdW-DF2, at +0.31 eV from this top.", "In RPBE the reactant lies above the free molecule at this structure, so that method's rates here mean little."], "doubts": ["Some of these results are doubtful; see the notes after them."], "notes_on_the_results": {"doubts": ["Ir(cyclo[CCHCHCHCH])(C2H4)2* has a ring that lies on the slab, and holds its Ir by only one carbon, so it's well on the way to splitting."]}, "run_times": ["a search for a fragment's poses with the learned potential PET-MAD (173 atoms): 1,392 s on 16 vCPUs (AMD EPYC).", "a search for a step's saddles with the learned potential PET-MAD (173 atoms): 2,636 s on 16 vCPUs (AMD EPYC).", "rev-vdW-DF2 search for a saddle and its ends in our DFT code, with the learned potential PET-MAD choosing the steps, 3 runs (173 atoms): 2,695 to 8,639 s each on 16 vCPUs (AMD EPYC).", "rev-vdW-DF2 relaxation of a slab in our DFT code (150 atoms): 177 s on 16 vCPUs (AMD EPYC).", "a run of our DFT code that needed more memory, 2 runs (150 to 173 atoms): 257 to 384 s each on 16 vCPUs (AMD EPYC, Intel Xeon).", "rev-vdW-DF2 single point on a slab in our DFT code, with a search for lower electronic states, 2 runs (150 to 173 atoms): 979 to 1,465 s each on 32 vCPUs (AMD EPYC, Intel Xeon).", "r²SCAN+rVV10 single point on a slab in our DFT code, with a search for lower electronic states, 2 runs (150 to 173 atoms): 743 to 796 s each on 16 vCPUs (AMD EPYC).", "optB88-vdW single point on a slab in our DFT code, with a search for lower electronic states, 2 runs (150 to 173 atoms): 234 to 287 s each on 16 vCPUs (AMD EPYC).", "RPBE single point on a slab in our DFT code, with a search for lower electronic states, 2 runs (150 to 173 atoms): 158 to 701 s each on 16 vCPUs (AMD EPYC, Intel Xeon).", "rev-vdW-DF2 single point on a slab in our DFT code, with a search for lower electronic states (150 atoms): 92 s on 16 vCPUs (AMD EPYC).", "searches for saddles and their ends with a learned potential, and not DFT (173 atoms): 28 s on one shared H100.", "rev-vdW-DF2 relaxation of a held top in our DFT code, with the learned potential PET-MAD choosing the steps (173 atoms): 594 s on 16 vCPUs (AMD EPYC).", "rev-vdW-DF2 force constants of an adsorbate by finite differences in our DFT code, 4 runs (173 atoms): 1,771 to 5,161 s each on 16 vCPUs (AMD EPYC, Intel Xeon)."]}